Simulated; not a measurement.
{"formula": "MoCrNiIr", "space_group": "Pmmm", "property": "magnetic ground state among collinear orders", "method": {"name": "r²SCAN", "program": "dft", "known_error": "On metals of V to Ni other than oxides and halides in our tests, it told rightly whether a magnet has a net moment or is an antiferromagnet in 82 of 96, made strong magnets' net moments 14% too large on average, and gave moments to 13 of 22 that have no magnetic order. Its competing phases and elements may have used any of our builds. Put on one zero, their energies agreed within 0.13 meV per atom in nine of ten, but about one magnetic run in fifty ended in another state."}, "notes": ["The moments are spins alone, and a site's is that within a sphere whose radius is about 0.4 of its atom's shortest bond.", "The values with spin–orbit coupling rest on a further run, with no atom moved and the spins started along c. All the others leave it out.", "Moments that are too large can reverse the polarisation's sign, as they do in iron.", "r²SCAN puts the magnetic metals Cr, Fe and Co too low in energy beside many of their compounds, so one that has been made can seem unstable, most of all where that element is among its competing phases.", "In our tests r²SCAN made most magnetic metals' net moments too large, a few by over half. A weak moment can be several times too large, and even a large one may not be real."], "caution": "Some of these results are doubtful; see the notes after them.", "values": {"magnetic_order": "ferrimagnetic", "kind_of_order_is_decided_in_this_method": true, "net_moment_μB_per_formula_unit": 0.96, "magnetisation_T": 0.21, "site_moments_μB": {"Mo": -0.64, "Cr": 1.94, "Ni": -0.25, "Ir": -0.09}, "spin_polarisation_at_fermi_level_percent": -12, "with_spin_orbit": {"sizes_of_spin_moments_μB": {"Mo": 0.62, "Cr": 1.92, "Ni": 0.24}, "net_spin_moment_μB_per_formula_unit": 0.96}, "without_it_on_the_same_k_points": {"sizes_of_spin_moments_μB": {"Mo": 0.64, "Cr": 1.94, "Ni": 0.25}, "net_spin_moment_μB_per_formula_unit": 0.96}, "list_of_orders": [{"order": "parallel spins on Cr with Mo opposed", "energy_meV_per_magnetic_atom": 0}, {"order": "spins opposed in none of the Cr–Cr pairs at 3.70 Å and half at 3.83 Å", "energy_meV_per_magnetic_atom": 61}, {"order": "spins opposed in none of the Cr–Cr pairs at 3.70 Å and all at 3.83 Å (1.5 μB on Cr)", "energy_meV_per_magnetic_atom": 87}, {"order": "spins opposed in all of the Cr–Cr pairs at 3.70 Å and all at 3.83 Å", "energy_meV_per_magnetic_atom": 103}]}, "structure": {"cell": {"a": 3.697, "b": 3.705, "c": 3.826}, "sites": [["Mo", "1a", 0, 0, 0], ["Cr", "1f", 0.5, 0.5, 0], ["Ni", "1d", 0.5, 0, 0.5], ["Ir", "1g", 0, 0.5, 0.5]], "relaxed_in": "r²SCAN", "starting_structure": "a calculated one from the Alexandria database"}, "ground_state": {"method": "r²SCAN", "program": "dft", "energy_above_hull_meV_per_atom": 79}, "notes_on_the_results": {"notes": ["By their coarse meshes of k-points, the list's energies can be several meV off.", "The polarisation is averaged over about 0.1 eV, and is negative since it favours the minority spin.", "This is the lowest state found from 15 collinear starts. The list's distances and energies, per Cr, are from rougher runs with fewer k-points, on the structure relaxed from parallel spins. With the two compared states relaxed and with the full k-points, the best other state of short period whose large spins aren't parallel (spins opposed in none of the pairs at 3.70 Å and all at 3.83 Å) lies 82 meV per Cr higher. An order that turns over less often, as with two layers up and two down, or unevenly, as with one spin in four, lies closer to parallel spins, at +61 meV per Cr in the rougher runs, but isn't counted as the best other state. The list leaves out further states, from +110 up."]}}